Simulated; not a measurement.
{"formula": "FeSeBr7", "space_group": "Pc", "property": "band gap", "method": {"name": "HSE06, without phonons or spin–orbit coupling", "program": "dft", "known_error": "In our tests on 44 magnetic insulators of 3d metals, HSE06 missed the measured gap, mostly an edge of absorption, by 0.7 eV on average, and was usually too wide."}, "notes": ["Whether the gap is direct is judged in the zone of the magnetic cell, which is twice as large as the crystal's primitive cell and folds its bands.", "Excitations within a partly filled d shell can absorb light far below this gap.", "The remaining notes are on the crystal's structure and ground state.", "r²SCAN+U+rVV10 can choose the wrong magnetic order, or give one to a crystal that really has none."], "structure": {"cell": {"a": 6.508, "b": 6.448, "c": 14.611, "beta": 100.38}, "sites": [["Fe", "2a", 0, 0.0054, 0], ["Se", "2a", 0.2778, 0.4242, 0.1637], ["Br", "2a", 0.1246, 0.3704, 0.765], ["Br", "2a", 0.3412, 0.1282, 1.0017], ["Br", "2a", 0.4726, 0.1954, 0.2712], ["Br", "2a", 0.5492, 0.3621, 0.6342], ["Br", "2a", 0.7789, 0.1488, 0.8703], ["Br", "2a", 0.9043, 0.1263, 0.1394], ["Br", "2a", 0.9779, 0.3573, 0.4922]], "relaxed_in": "r²SCAN+U+rVV10 (U = 2.5 eV on Fe)", "starting_structure": "a measured one from the Crystallography Open Database"}, "values": {"band_gap_eV": 2.75, "gap_type": "direct", "least_direct_gap_eV": 2.75, "sizes_of_the_largest_moments_within_atomic_spheres_μB": {"Fe": 3.92, "Br": 0.14}}, "ground_state": {"method": "r²SCAN+U+rVV10", "program": "dft", "energy_above_hull_meV_per_atom": 18, "band_gap_eV": 2.11, "magnetic_order": "antiferromagnetic"}, "run_times": {"this_property": ["HSE06 single point with band energies (36 atoms, 4 k-points, bands at 7 k-points, spin-polarised): 88 s on 32 vCPUs (AMD EPYC)."]}}